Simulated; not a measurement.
{"formula": "CaAl2Si2", "space_group": "P-3m1", "property": "shifts of the vibrations at Γ with pressure", "method": {"name": "harmonic modes at Γ, from force constants by perturbation theory in r²SCAN, in cells with 2% less and more volume, with the shape and atoms relaxed", "program": "The DFT code, with our own scripts for the modes and their slopes", "known_error": "In our only test on a metal, Sb, the slope was nearly twice the measured one, while in 14 insulators without moments, half of 62 measured slopes, all under 10 cm⁻¹ per GPa, were met within 0.4."}, "notes": ["A Grüneisen parameter is −d ln ν/d ln V, and a slope is that times the frequency over the bulk modulus, both at zero pressure and 0 K.", "In our tests, two codes' Grüneisen parameters differed by up to 0.15 for lines above 170 cm⁻¹, and mostly by up to 0.4 for those from 90 to 150, and none under 90 was compared. For a line near 90 cm⁻¹ that pressure softens fast, they were −5.9 and −4.4.", "In our tests on 20 non-magnetic metals in r²SCAN, 1.5 times the k-points along each axis changed the highest line's Grüneisen parameter by 3% or less in 18, and by 10 and 14% in the other two.", "The k-points can move a metal's low modes far: in our tests a denser mesh raised one by half in one metal, and made a large imaginary one real in another."], "caution": "Some of these results are doubtful; see the notes after them.", "values": {"highest_mode_slope_cm-1_per_GPa": 6.4, "highest_mode_gruneisen_parameter": 1.09, "least_gruneisen_parameter_of_modes_from_50_cm-1": 0.91, "modes": [{"frequency_cm-1": 128, "symmetry": "Eg", "allowed_in": "Raman", "gruneisen_parameter": 1.7, "slope_cm-1_per_GPa": 3.4, "kinetic_energy_and_motion": "Si 53%, Al 47%"}, {"frequency_cm-1": 171, "symmetry": "Eu", "allowed_in": "infrared", "gruneisen_parameter": 2.45, "slope_cm-1_per_GPa": 6.4, "kinetic_energy_and_motion": "Ca 73%, Al 18%"}, {"frequency_cm-1": 217, "symmetry": "A2u", "allowed_in": "infrared", "gruneisen_parameter": 2.2, "slope_cm-1_per_GPa": 7.2, "kinetic_energy_and_motion": "Ca 71%, Si 23%"}, {"frequency_cm-1": 244, "symmetry": "A1g", "allowed_in": "Raman", "gruneisen_parameter": 1.05, "slope_cm-1_per_GPa": 3.9, "kinetic_energy_and_motion": "Al 88%"}, {"frequency_cm-1": 317, "symmetry": "A1g", "allowed_in": "Raman", "gruneisen_parameter": 1.05, "slope_cm-1_per_GPa": 5.1, "kinetic_energy_and_motion": "Si 88%; stretches Al–Si"}, {"frequency_cm-1": 348, "symmetry": "A2u", "allowed_in": "infrared", "gruneisen_parameter": 0.91, "slope_cm-1_per_GPa": 4.8, "kinetic_energy_and_motion": "Al 58%, Si 40%; stretches Al–Si"}, {"frequency_cm-1": 381, "symmetry": "Eu", "allowed_in": "infrared", "gruneisen_parameter": 1.05, "slope_cm-1_per_GPa": 6.1, "kinetic_energy_and_motion": "Si 53%, Al 46%; stretches Al–Si"}, {"frequency_cm-1": 384, "symmetry": "Eg", "allowed_in": "Raman", "gruneisen_parameter": 1.09, "slope_cm-1_per_GPa": 6.4, "kinetic_energy_and_motion": "Al 53%, Si 47%; stretches Al–Si"}], "bulk_modulus_GPa": 66, "percent_change_of_axes_for_1_percent_of_volume": {"a": 0.28, "c": 0.44}}, "structure": {"cell": {"a": 4.139, "c": 7.103}, "sites": [["Ca", "1a", 0, 0, 0], ["Al", "2d", "1/3", "2/3", 0.3713], ["Si", "2d", "1/3", "2/3", 0.7346]], "relaxed_in": "r²SCAN", "starting_structure": "a measured one from the Crystallography Open Database"}, "ground_state": {"method": "r²SCAN", "program": "dft", "energy_above_hull_meV_per_atom": 0, "magnetic_order": "none"}, "notes_on_the_results": {"notes": ["If it's really a metal, free electrons largely hide the infrared lines.", "A separate calculation of its harmonic spectrum, by frozen waves, found no imaginary mode at its own wavevectors."]}, "run_times": {"this_property": ["r²SCAN relaxation in a fixed cell, 5 runs (5 atoms, 1,029 k-points): from 5 s (2 steps) to 10 s (3 steps) on 16 vCPUs (AMD EPYC), summing to 35 s.", "r²SCAN DFPT Γ-point phonons with their ground state, 3 runs (5 atoms, 1,029 k-points): 41 to 64 s each on 16 vCPUs (AMD EPYC), summing to 2.6 min.", "Together these used 52 vCPU-minutes."]}}